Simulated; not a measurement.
{"formula": "C16H12F16I2N2", "space_group": "P-1", "property": "electric field gradients and quadrupole couplings", "method": {"name": "r²SCAN+rVV10", "program": "dft", "known_error": "In our tests on 74 crystals, 83 quadrupole couplings of various elements lay typically 10% from the measured ones, and within 25% four times in five, though small ones can be far off."}, "notes": ["The gradients are for atoms at rest. Vzz is the tensor's principal value of largest size. A coupling is the size of eQVzz/h, for the isotope's tabulated quadrupole moment Q (Stone, IAEA, INDC(NDS)-0833, 2021). A site's number counts its element's sites in the structure's order.", "Spin–orbit coupling is left out, which can move the gradients at and beside I. In our tests it moved some heavy elements' by next to nothing, and Bi's in Bi₂Se₃ by over half.", "Our tests had no ²H, and no ¹⁴N in a molecule. Where water or a CH₃, NH₃ or NH₄ group turns, a measured coupling is an average, and can be far smaller.", "The remaining notes are on the crystal's structure and ground state.", "In a crystal of molecules, the gap in r²SCAN+rVV10 was typically 35 to 45% narrower than by G₀W₀ in our tests.", "With spin–orbit coupling a gap in r²SCAN+rVV10 is usually too narrow, so it needn't be nearer the real one than the gap without."], "caution": "Some of these results are doubtful; see the notes after them.", "values": {"sites": {"C1": {"Vzz_1e21_V_per_m2": -0.57, "asymmetry": 0.85}, "C2": {"Vzz_1e21_V_per_m2": 2.02, "asymmetry": 0.25}, "C3": {"Vzz_1e21_V_per_m2": 1.33, "asymmetry": 0.41}, "C4": {"Vzz_1e21_V_per_m2": 3.01, "asymmetry": 0.95}, "C5": {"Vzz_1e21_V_per_m2": -4.09, "asymmetry": 0.03}, "C6": {"Vzz_1e21_V_per_m2": -3.63, "asymmetry": 0.91}, "C7": {"Vzz_1e21_V_per_m2": -3.75, "asymmetry": 0.93}, "C8": {"Vzz_1e21_V_per_m2": -3.72, "asymmetry": 0.88}, "H1": {"Vzz_1e21_V_per_m2": 2.7, "asymmetry": 0.04, "isotope": "2H", "quadrupole_coupling_size_MHz": 0.187, "highest_NQR_line_MHz": 0.142}, "H2": {"Vzz_1e21_V_per_m2": 2.66, "asymmetry": 0.05, "isotope": "2H", "quadrupole_coupling_size_MHz": 0.184, "highest_NQR_line_MHz": 0.14}, "H3": {"Vzz_1e21_V_per_m2": 2.7, "asymmetry": 0.04, "isotope": "2H", "quadrupole_coupling_size_MHz": 0.187, "highest_NQR_line_MHz": 0.142}, "H4": {"Vzz_1e21_V_per_m2": 2.72, "asymmetry": 0.04, "isotope": "2H", "quadrupole_coupling_size_MHz": 0.188, "highest_NQR_line_MHz": 0.143}, "H5": {"Vzz_1e21_V_per_m2": 2.69, "asymmetry": 0.04, "isotope": "2H", "quadrupole_coupling_size_MHz": 0.186, "highest_NQR_line_MHz": 0.141}, "H6": {"Vzz_1e21_V_per_m2": 2.71, "asymmetry": 0.04, "isotope": "2H", "quadrupole_coupling_size_MHz": 0.188, "highest_NQR_line_MHz": 0.142}, "N": {"Vzz_1e21_V_per_m2": -7.38, "asymmetry": 0.05, "isotope": "14N", "quadrupole_coupling_size_MHz": 3.65, "highest_NQR_line_MHz": 2.78}, "I": {"Vzz_1e21_V_per_m2": 126, "asymmetry": 0.02, "Vzz_axis": "towards a neighbouring C", "isotope": "127I", "quadrupole_coupling_size_MHz": 2089, "highest_NQR_line_MHz": 627}, "F1": {"Vzz_1e21_V_per_m2": 28.1, "asymmetry": 0.04}, "F2": {"Vzz_1e21_V_per_m2": 28.0, "asymmetry": 0.05}, "F3": {"Vzz_1e21_V_per_m2": 28.7, "asymmetry": 0.09}, "F4": {"Vzz_1e21_V_per_m2": 28.6, "asymmetry": 0.08}, "F5": {"Vzz_1e21_V_per_m2": 28.4, "asymmetry": 0.09}, "F6": {"Vzz_1e21_V_per_m2": 28.8, "asymmetry": 0.1}, "F7": {"Vzz_1e21_V_per_m2": 28.2, "asymmetry": 0.07}, "F8": {"Vzz_1e21_V_per_m2": 28.5, "asymmetry": 0.08}}}, "structure": {"cell": {"a": 5.187, "b": 7.663, "c": 15.34, "alpha": 86.28, "beta": 78.48, "gamma": 67.93}, "sites": [["C", "2i", 0.042, 0.4159, 0.0305], ["C", "2i", 0.063, 0.8592, 0.8977], ["C", "2i", 0.1605, 0.6885, 0.9579], ["C", "2i", 0.2359, 0.4696, 0.2979], ["C", "2i", 0.2511, 0.9622, 0.8817], ["C", "2i", 0.3243, 0.2088, 0.4187], ["C", "2i", 0.4307, 0.3552, 0.3629], ["C", "2i", 0.4419, 0.9412, 0.5365], ["H", "2i", 0.0472, 0.4635, 0.0957], ["H", "2i", 0.1496, 0.0435, 0.0734], ["H", "2i", 0.0463, 0.8149, 0.8334], ["H", "2i", 0.1703, 0.7346, 0.0228], ["H", "2i", 0.2569, 0.3185, 0.0034], ["H", "2i", 0.3746, 0.5946, 0.9286], ["N", "2i", 0.4027, 0.0432, 0.8709], ["I", "2i", 0.3736, 0.6887, 0.2334], ["F", "2i", -0.031, 0.5431, 0.343], ["F", "2i", 0.2443, 0.3519, 0.2348], ["F", "2i", 0.1014, 0.3047, 0.481], ["F", "2i", 0.2396, 0.1164, 0.3655], ["F", "2i", 0.3099, 0.8534, 0.4985], ["F", "2i", 0.2546, 0.0583, 0.601], ["F", "2i", 0.3082, 0.7362, 0.6852], ["F", "2i", 0.5538, 0.5247, 0.5804]], "relaxed_in": "r²SCAN+rVV10", "starting_structure": "a measured one from the Crystallography Open Database"}, "ground_state": {"method": "r²SCAN+rVV10", "program": "dft", "energy_above_hull_meV_per_atom": 309, "magnetic_order": "none"}, "notes_on_the_results": {"notes": ["By Löwdin's projections, I's p orbital along the axis of Vzz holds 1.02 electrons, and the two across it 1.94 each on average. These counts move charge from anions to cations, so they compare only between sites with like neighbours, and to about 0.03 electron. In our tests such counts followed large changes of a gradient, but not always those of about 10%.", "Where the asymmetry is near 1, Vzz's sign and axis say little.", "The remaining notes are on the crystal's structure and ground state.", "The crystal's relaxation moved far from the starting structure.", "Its volume ends 7% smaller and its cell's b ends 6% longer than in the measured structure from which it began. The calculation leaves out thermal and zero-point expansion."]}, "run_times": {"this_property": ["r²SCAN+rVV10 single point with electric field gradients (48 atoms, 80 k-points): 13 s on 16 vCPUs (AMD EPYC).", "r²SCAN+rVV10 single point (48 atoms, 80 k-points): 21 s on 16 vCPUs (AMD EPYC).", "Together these used 9.1 vCPU-minutes."]}}